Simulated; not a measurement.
{"formula": "C14H14CdCl2N2O", "space_group": "P-1", "property": "Bader charges", "method": {"name": "r²SCAN+rVV10, with Bader's analysis of the density", "program": "our DFT code", "known_error": "In our tests on over 100 crystals, our DFT code's and VASP's mean charges of an element differed by 0.01 e in the median, and by about 0.3 e at most, in perchlorates, where our DFT code's match a calculation with all the electrons."}, "notes": ["Sites are numbered by element in the order of the structure's list, and are given only where an element's atoms differ by 0.05 e or more.", "A Bader charge is not an oxidation state: in a salt it's usually smaller, and in an alloy it also counts how the atoms share the space.", "Our own script averages the atoms' charges, and gives any maximum of the density on a bond between two like atoms of a non-metal or metalloid to those atoms.", "The remaining notes are on the crystal's structure and ground state.", "In a crystal of molecules, the gap in r²SCAN+rVV10 was typically 35 to 45% narrower than by G₀W₀ in our tests."], "structure": {"cell": {"a": 7.677, "b": 9.196, "c": 10.518, "alpha": 94.27, "beta": 92.35, "gamma": 96.35}, "sites": [["N", "2i", 0.2312, 0.394, 0.1818], ["N", "2i", 0.2524, 0.5509, 0.972], ["H", "2i", 0.0471, 0.2314, 0.4852], ["H", "2i", 0.0859, 0.4097, 0.5654], ["H", "2i", 0.1512, 0.9767, 0.8071], ["H", "2i", 0.1521, 0.8109, 0.9809], ["H", "2i", 0.2373, 0.8694, 0.4709], ["H", "2i", 0.1522, 0.0027, 0.5769], ["H", "2i", 0.2456, 0.1147, 0.3692], ["H", "2i", 0.2645, 0.3035, 0.543], ["H", "2i", 0.3367, 0.3655, 0.8759], ["H", "2i", 0.3434, -0.0027, 0.1712], ["H", "2i", 0.3649, 0.1393, 0.9741], ["H", "2i", 0.3511, 0.6532, 0.5566], ["H", "2i", 0.3564, 0.4876, 0.7287], ["H", "2i", 0.3793, 0.9993, 0.5692], ["Cd", "2i", 0.207, 0.6341, 0.1804], ["C", "2i", 0.1401, 0.33, 0.5017], ["C", "2i", 0.1976, 0.8701, 0.7906], ["C", "2i", 0.1989, 0.7772, 0.8883], ["C", "2i", 0.2177, 0.3198, 0.2851], ["C", "2i", 0.2525, 0.8275, 0.6698], ["C", "2i", 0.2539, 0.9292, 0.565], ["C", "2i", 0.2563, 0.1743, 0.2846], ["C", "2i", 0.2558, 0.6384, 0.8682], ["C", "2i", 0.2827, 0.3304, 0.0725], ["C", "2i", 0.2934, 0.4184, 0.9631], ["C", "2i", 0.3103, 0.109, 0.1724], ["C", "2i", 0.3236, 0.1868, 0.0638], ["C", "2i", 0.3086, 0.6881, 0.6502], ["C", "2i", 0.3111, 0.5944, 0.7473], ["O", "2i", 0.1661, 0.3994, 0.3848], ["Cl", "2i", 0.0235, 0.2177, 0.7746], ["Cl", "2i", 0.4803, 0.7647, 0.2781]], "relaxed_in": "r²SCAN+rVV10", "starting_structure": "a measured one from the Crystallography Open Database"}, "values": {"mean_charges_e": {"N": -1.36, "H": 0.08, "Cd": 1.16, "C": 0.21, "O": -1.17, "Cl": -0.67}, "charges_of_unlike_sites_e": {"H1": 0.05, "H2": 0.08, "H3": 0.09, "H4": 0.05, "H5": 0.04, "H6": 0.02, "H7": 0.1, "H8": 0.07, "H9": 0.14, "H10": 0.11, "H11": 0.1, "H12": 0.06, "H13": 0.08, "H14": 0.06, "C1": 0.41, "C2": -0.04, "C3": -0.05, "C4": 1.2, "C5": -0.01, "C6": -0.04, "C7": 0.01, "C8": 0.39, "C9": 0.53, "C10": 0.68, "C11": 0.0, "C12": 0.0, "C13": -0.04, "C14": -0.04}, "mean_basin_volumes_Å3": {"N": 13.8, "H": 6.4, "Cd": 19.3, "C": 10.1, "O": 15.0, "Cl": 33.8}}, "ground_state": {"method": "r²SCAN+rVV10", "program": "our DFT code", "energy_above_hull_meV_per_atom": 198, "magnetic_order": "none"}, "notes_on_the_results": {"notes": ["The remaining notes are on the crystal's structure and ground state.", "Its volume ends 7% smaller than in the measured structure from which it began. The calculation leaves out thermal and zero-point expansion."]}, "run_times": {"this_property": ["Our DFT code, r²SCAN+rVV10 single point with Bader charges (68 atoms, 60 k-points): 41 s on 16 vCPUs (AMD EPYC)."]}}